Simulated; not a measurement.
{"material": "amorphous Be₂Nb₂O₇ on 4H-SiC", "family": "amorphous insulators on GaN and silicon carbide", "design": {"channel": "4H-SiC", "host": "Nb", "guest": "Be", "share": 0.5, "nitrogen": 0}, "what": "one periodic stack of amorphous Be₂Nb₂O₇ and 4H-SiC(0001), with two interfaces", "formula": "Be20Nb20C120H24O82Si120", "method": "Quenched from the melt with the learned potential PET-MAD, and partly relaxed in r²SCAN with the channel's inner planes held. The barriers use this stack's line-up, HSE06 edges for the channel, and dielectric-dependent PBE0 edges for the vibrating glass. The channel is two mirrored halves, whose backs are capped with hydrogen and face each other across a gap.", "check_against_measurements": {"summary": "Barriers for holes were compared with 18 photoemission values from three groups, mostly of simple oxides on GaN. A change of insulator within one group's values was 0.63 eV off, against 1.03 eV for predicting no change, but among the metal oxides alone it was hardly better than predicting no change. Barriers for electrons failed the same check (1.6 eV off, no better than no change), and oxynitrides, the interface's own dipole and the other properties are unchecked.", "properties": {"barrier for holes": {"bar": "missed, with an error in a change of 0.63 eV, where 0.5 was allowed and predicting no change gives 1.03", "least_change_taken_as_resolved": "0.65 eV"}}, "failed": {"barrier for electrons": "an error in a change of 1.63 eV, against a bar of 0.50 and 1.60 for predicting no change"}}, "known_limit": "Against 12 measured cases on GaN and SiC, ten of this method's conduction edges were within about 0.8 eV, as often high as low. MgO's was about 3 eV too low, and that of an oxide of Al and Ti 1.5 eV too high. So a change in the barrier for electrons between insulators was no better than predicting none.", "caveats": ["By our own rule, a cell is partly crystallised if its cations' strongest Bragg peak is over half a perfect crystal's. Glassy ones have 0.15 to 0.4 of it, and some lie between.", "The hybrid's gaps of these glasses can miss those of real films by about 2 eV either way. Silica's is 9.9 eV against a measured 8.9 (Afanas'ev and Stesmans, 2000), and MgO's barriers on GaN are 2.3 eV for holes and 0.1 for electrons, against a measured 1.2 and 2.8 (Supardan and colleagues, 2019)."], "quench_ps": 15.0, "partly_crystallised": false, "strongest_bragg_peak_of_the_cations": 0.223, "barriers_ev": {"electrons": -0.516, "holes": 2.934}, "r2scan_gap_at_one_k_point_ev": 1.313, "largest_force_left_ev_angstrom": 0.076, "structure_from_learned_potential": {"lattice_angstrom": [[9.228, 5.328, 0.0], [-9.228, 5.328, 0.0], [0.0, 0.0, 45.129]], "sites_fractional": [["Si", 0.9991, 0.5038, 0.6073], ["Si", 0.1663, 0.8329, 0.6066], ["Si", 0.0003, 0.001, 0.6093], ["Si", 0.1673, 0.337, 0.607], ["Si", 0.3309, 0.667, 0.6072], ["Si", 0.329, 0.1634, 0.6098], ["Si", 0.4977, 0.5008, 0.6073], ["Si", 0.6673, 0.8318, 0.6073], ["Si", 0.5013, 0.0041, 0.6085], ["Si", 0.6701, 0.3358, 0.6058], ["Si", 0.8295, 0.6641, 0.6071], ["Si", 0.8335, 0.169, 0.6069], ["C", 0.166, 0.6671, 0.5927], ["C", 0.3336, 0.0009, 0.5939], ["C", 0.1655, 0.1673, 0.5942], ["C", 0.3335, 0.5023, 0.5927], ["C", 0.5003, 0.8354, 0.5947], ["C", 0.4977, 0.3317, 0.5949], ["C", 0.6649, 0.6654, 0.5927], ["C", 0.834, 1.0, 0.5942], ["C", 0.6659, 0.167, 0.5928], ["C", 0.8344, 0.5024, 0.5922], ["C", 0.9982, 0.8336, 0.5942], ["C", 0.0006, 0.337, 0.5934], ["Si", 0.1664, 0.6664, 0.5513], ["Si", 0.3336, 0.0005, 0.552], ["Si", 0.1663, 0.1664, 0.5522], ["Si", 0.3334, 0.5005, 0.5514], ["Si", 0.5, 0.8339, 0.5521], ["Si", 0.4989, 0.3326, 0.5522], ["Si", 0.6663, 0.6663, 0.5514], ["Si", 0.8339, 0.9998, 0.552], ["Si", 0.6661, 0.1663, 0.5514], ["Si", 0.8338, 0.5006, 0.551], ["Si", 0.9995, 0.8336, 0.552], ["Si", 0.0003, 0.3343, 0.5517], ["C", 0.1667, 0.5, 0.5376], ["C", 0.3333, 0.8333, 0.5376], ["C", 0.1667, 1.0, 0.5376], ["C", 0.3333, 0.3333, 0.5376], ["C", 0.5, 0.6667, 0.5376], ["C", 0.5, 0.1667, 0.5376], ["C", 0.6667, 0.5, 0.5376], ["C", 0.8333, 0.8333, 0.5376], ["C", 0.6667, 1.0, 0.5376], ["C", 0.8333, 0.3333, 0.5376], ["C", 0.0, 0.6667, 0.5376], ["C", 0.0, 0.1667, 0.5376], ["Si", 0.1667, 0.5, 0.4957], ["Si", 0.3333, 0.8333, 0.4957], ["Si", 0.1667, 1.0, 0.4957], ["Si", 0.3333, 0.3333, 0.4957], ["Si", 0.5, 0.6667, 0.4957], ["Si", 0.5, 0.1667, 0.4957], ["Si", 0.6667, 0.5, 0.4957], ["Si", 0.8333, 0.8333, 0.4957], ["Si", 0.6667, 1.0, 0.4957], ["Si", 0.8333, 0.3333, 0.4957], ["Si", 0.0, 0.6667, 0.4957], ["Si", 0.0, 0.1667, 0.4957], ["C", 0.1667, 0.6667, 0.4817], ["C", 0.3333, 0.0, 0.4817], ["C", 0.1667, 0.1667, 0.4817], ["C", 0.3333, 0.5, 0.4817], ["C", 0.5, 0.8333, 0.4817], ["C", 0.5, 0.3333, 0.4817], ["C", 0.6667, 0.6667, 0.4817], ["C", 0.8333, 0.0, 0.4817], ["C", 0.6667, 0.1667, 0.4817], ["C", 0.8333, 0.5, 0.4817], ["C", 0.0, 0.8333, 0.4817], ["C", 0.0, 0.3333, 0.4817], ["Si", 0.1667, 0.6667, 0.4398], ["Si", 0.3333, 0.0, 0.4398], ["Si", 0.1667, 0.1667, 0.4398], ["Si", 0.3333, 0.5, 0.4398], ["Si", 0.5, 0.8333, 0.4398], ["Si", 0.5, 0.3333, 0.4398], ["Si", 0.6667, 0.6667, 0.4398], ["Si", 0.8333, 0.0, 0.4398], ["Si", 0.6667, 0.1667, 0.4398], ["Si", 0.8333, 0.5, 0.4398], ["Si", 0.0, 0.8333, 0.4398], ["Si", 0.0, 0.3333, 0.4398], ["C", 1.0, 0.5, 0.426], ["C", 0.1667, 0.8333, 0.426], ["C", 0.0, 0.0, 0.426], ["C", 0.1667, 0.3333, 0.426], ["C", 0.3333, 0.6667, 0.426], ["C", 0.3333, 0.1667, 0.426], ["C", 0.5, 0.5, 0.426], ["C", 0.6667, 0.8333, 0.426], ["C", 0.5, 1.0, 0.426], ["C", 0.6667, 0.3333, 0.426], ["C", 0.8333, 0.6667, 0.426], ["C", 0.8333, 0.1667, 0.426], ["Si", 1.0, 0.5, 0.3841], ["Si", 0.1667, 0.8333, 0.3841], ["Si", 0.0, 0.0, 0.3841], ["Si", 0.1667, 0.3333, 0.3841], ["Si", 0.3333, 0.6667, 0.3841], ["Si", 0.3333, 0.1667, 0.3841], ["Si", 0.5, 0.5, 0.3841], ["Si", 0.6667, 0.8333, 0.3841], ["Si", 0.5, 1.0, 0.3841], ["Si", 0.6667, 0.3333, 0.3841], ["Si", 0.8333, 0.6667, 0.3841], ["Si", 0.8333, 0.1667, 0.3841], ["C", 0.1667, 0.6667, 0.3701], ["C", 0.3333, 0.0, 0.3701], ["C", 0.1667, 0.1667, 0.3701], ["C", 0.3333, 0.5, 0.3701], ["C", 0.5, 0.8333, 0.3701], ["C", 0.5, 0.3333, 0.3701], ["C", 0.6667, 0.6667, 0.3701], ["C", 0.8333, 0.0, 0.3701], ["C", 0.6667, 0.1667, 0.3701], ["C", 0.8333, 0.5, 0.3701], ["C", 0.0, 0.8333, 0.3701], ["C", 0.0, 0.3333, 0.3701], ["H", 0.1667, 0.6667, 0.3464], ["H", 0.3333, 0.0, 0.3464], ["H", 0.1667, 0.1667, 0.3464], ["H", 0.3333, 0.5, 0.3464], ["H", 0.5, 0.8333, 0.3464], ["H", 0.5, 0.3333, 0.3464], ["H", 0.6667, 0.6667, 0.3464], ["H", 0.8333, 0.0, 0.3464], ["H", 0.6667, 0.1667, 0.3464], ["H", 0.8333, 0.5, 0.3464], ["H", 0.0, 0.8333, 0.3464], ["H", 0.0, 0.3333, 0.3464], ["Si", 0.0021, 0.5014, 0.9995], ["Si", 0.1667, 0.8347, 0.9996], ["Si", 0.0028, 0.0065, 0.999], ["Si", 0.1623, 0.3322, 0.0002], ["Si", 0.3354, 0.6759, 0.9992], ["Si", 0.3313, 0.1708, 0.9995], ["Si", 0.5, 0.5034, 0.0011], ["Si", 0.6711, 0.8403, 0.001], ["Si", 0.5076, 0.007, 0.9997], ["Si", 0.6667, 0.3343, 0.9991], ["Si", 0.8375, 0.6689, 0.9999], ["Si", 0.8348, 0.1736, 0.0006], ["C", 0.1675, 0.6697, 0.0139], ["C", 0.3355, 0.0029, 0.0124], ["C", 0.1677, 0.1702, 0.0149], ["C", 0.332, 0.5041, 0.0125], ["C", 0.503, 0.8377, 0.014], ["C", 0.5003, 0.3365, 0.0134], ["C", 0.6692, 0.6703, 0.0133], ["C", 0.8359, 0.0055, 0.0139], ["C", 0.6683, 0.1703, 0.0149], ["C", 0.8344, 0.5015, 0.0135], ["C", 0.0019, 0.8376, 0.0134], ["C", 0.0009, 0.3366, 0.0149], ["Si", 0.1666, 0.667, 0.0556], ["Si", 0.3336, 0.0005, 0.0551], ["Si", 0.1666, 0.1671, 0.0559], ["Si", 0.3326, 0.5006, 0.0553], ["Si", 0.5005, 0.8343, 0.0558], ["Si", 0.5, 0.3336, 0.0555], ["Si", 0.6674, 0.6672, 0.0557], ["Si", 0.8341, 0.0013, 0.0557], ["Si", 0.6669, 0.1672, 0.056], ["Si", 0.8336, 0.4999, 0.0554], ["Si", 0.0007, 0.8342, 0.0554], ["Si", 1.0, 0.3337, 0.056], ["C", 0.1667, 0.5, 0.0696], ["C", 0.3333, 0.8333, 0.0696], ["C", 0.1667, 1.0, 0.0696], ["C", 0.3333, 0.3333, 0.0696], ["C", 0.5, 0.6667, 0.0696], ["C", 0.5, 0.1667, 0.0696], ["C", 0.6667, 0.5, 0.0696], ["C", 0.8333, 0.8333, 0.0696], ["C", 0.6667, 1.0, 0.0696], ["C", 0.8333, 0.3333, 0.0696], ["C", 0.0, 0.6667, 0.0696], ["C", 0.0, 0.1667, 0.0696], ["Si", 0.1667, 0.5, 0.1116], ["Si", 0.3333, 0.8333, 0.1116], ["Si", 0.1667, 1.0, 0.1116], ["Si", 0.3333, 0.3333, 0.1116], ["Si", 0.5, 0.6667, 0.1116], ["Si", 0.5, 0.1667, 0.1116], ["Si", 0.6667, 0.5, 0.1116], ["Si", 0.8333, 0.8333, 0.1116], ["Si", 0.6667, 1.0, 0.1116], ["Si", 0.8333, 0.3333, 0.1116], ["Si", 0.0, 0.6667, 0.1116], ["Si", 0.0, 0.1667, 0.1116], ["C", 0.1667, 0.6667, 0.1256], ["C", 0.3333, 0.0, 0.1256], ["C", 0.1667, 0.1667, 0.1256], ["C", 0.3333, 0.5, 0.1256], ["C", 0.5, 0.8333, 0.1256], ["C", 0.5, 0.3333, 0.1256], ["C", 0.6667, 0.6667, 0.1256], ["C", 0.8333, 0.0, 0.1256], ["C", 0.6667, 0.1667, 0.1256], ["C", 0.8333, 0.5, 0.1256], ["C", 0.0, 0.8333, 0.1256], ["C", 0.0, 0.3333, 0.1256], ["Si", 0.1667, 0.6667, 0.1674], ["Si", 0.3333, 0.0, 0.1674], ["Si", 0.1667, 0.1667, 0.1674], ["Si", 0.3333, 0.5, 0.1674], ["Si", 0.5, 0.8333, 0.1674], ["Si", 0.5, 0.3333, 0.1674], ["Si", 0.6667, 0.6667, 0.1674], ["Si", 0.8333, 0.0, 0.1674], ["Si", 0.6667, 0.1667, 0.1674], ["Si", 0.8333, 0.5, 0.1674], ["Si", 0.0, 0.8333, 0.1674], ["Si", 0.0, 0.3333, 0.1674], ["C", 1.0, 0.5, 0.1812], ["C", 0.1667, 0.8333, 0.1812], ["C", 0.0, 0.0, 0.1812], ["C", 0.1667, 0.3333, 0.1812], ["C", 0.3333, 0.6667, 0.1812], ["C", 0.3333, 0.1667, 0.1812], ["C", 0.5, 0.5, 0.1812], ["C", 0.6667, 0.8333, 0.1812], ["C", 0.5, 1.0, 0.1812], ["C", 0.6667, 0.3333, 0.1812], ["C", 0.8333, 0.6667, 0.1812], ["C", 0.8333, 0.1667, 0.1812], ["Si", 1.0, 0.5, 0.2232], ["Si", 0.1667, 0.8333, 0.2232], ["Si", 0.0, 0.0, 0.2232], ["Si", 0.1667, 0.3333, 0.2232], ["Si", 0.3333, 0.6667, 0.2232], ["Si", 0.3333, 0.1667, 0.2232], ["Si", 0.5, 0.5, 0.2232], ["Si", 0.6667, 0.8333, 0.2232], ["Si", 0.5, 1.0, 0.2232], ["Si", 0.6667, 0.3333, 0.2232], ["Si", 0.8333, 0.6667, 0.2232], ["Si", 0.8333, 0.1667, 0.2232], ["C", 0.1667, 0.6667, 0.2371], ["C", 0.3333, 0.0, 0.2371], ["C", 0.1667, 0.1667, 0.2371], ["C", 0.3333, 0.5, 0.2371], ["C", 0.5, 0.8333, 0.2371], ["C", 0.5, 0.3333, 0.2371], ["C", 0.6667, 0.6667, 0.2371], ["C", 0.8333, 0.0, 0.2371], ["C", 0.6667, 0.1667, 0.2371], ["C", 0.8333, 0.5, 0.2371], ["C", 0.0, 0.8333, 0.2371], ["C", 0.0, 0.3333, 0.2371], ["H", 0.1667, 0.6667, 0.2609], ["H", 0.3333, 0.0, 0.2609], ["H", 0.1667, 0.1667, 0.2609], ["H", 0.3333, 0.5, 0.2609], ["H", 0.5, 0.8333, 0.2609], ["H", 0.5, 0.3333, 0.2609], ["H", 0.6667, 0.6667, 0.2609], ["H", 0.8333, 0.0, 0.2609], ["H", 0.6667, 0.1667, 0.2609], ["H", 0.8333, 0.5, 0.2609], ["H", 0.0, 0.8333, 0.2609], ["H", 0.0, 0.3333, 0.2609], ["Be", 0.1335, 0.1672, 0.9492], ["Nb", 0.6883, 0.354, 0.8943], ["O", 0.0998, 0.4715, 0.7601], ["O", 0.5044, 0.6212, 0.6919], ["Be", 0.8574, 0.2068, 0.9013], ["Nb", 0.8394, 0.0945, 0.7285], ["O", 0.8138, 0.9792, 0.8164], ["O", 0.3013, 0.3113, 0.7531], ["O", 0.5373, 0.3915, 0.9081], ["Nb", 0.2766, 0.6875, 0.7678], ["O", 0.623, 0.1308, 0.8283], ["Nb", 0.7998, 0.2809, 0.8324], ["O", 0.9666, 0.8126, 0.7386], ["O", 0.7614, 0.4275, 0.8547], ["O", 0.5165, 0.7663, 0.8453], ["O", 0.2, 0.0024, 0.7582], ["O", 0.1969, 0.1639, 0.9171], ["O", 0.1657, 0.8224, 0.9626], ["Nb", 0.1808, 0.7015, 0.6731], ["O", 0.9171, 0.2588, 0.803], ["Be", 0.8966, 0.2145, 0.6714], ["O", 0.7711, 0.7035, 0.8461], ["O", 0.0121, 0.0243, 0.9636], ["O", 0.0083, 0.6436, 0.6951], ["O", 0.2589, 0.3347, 0.6988], ["O", 0.6112, 0.2599, 0.6924], ["O", 0.2116, 0.5869, 0.8629], ["O", 0.3242, 0.8614, 0.6923], ["O", 0.0148, 0.0018, 0.6458], ["Be", 0.0007, 0.3431, 0.9519], ["O", 0.1806, 0.3543, 0.643], ["O", 0.7874, 0.9265, 0.747], ["O", 0.8339, 0.1767, 0.6417], ["O", 0.4316, 0.3799, 0.7991], ["O", 0.2362, 0.0675, 0.8638], ["Be", 0.3518, 0.7266, 0.8408], ["O", 0.659, 0.3134, 0.9637], ["O", 0.1659, 0.2751, 0.867], ["O", 0.0093, 0.3349, 0.9162], ["O", 0.3581, 0.0949, 0.8085], ["Nb", 0.4939, 0.5225, 0.9237], ["O", 0.1105, 0.7129, 0.7565], ["O", 0.2123, 0.5585, 0.6928], ["Be", 0.6841, 0.1911, 0.9512], ["O", 0.1099, 0.0131, 0.6954], ["O", 0.816, 0.8277, 0.6953], ["Nb", 0.2733, 0.194, 0.7878], ["O", 0.1342, 0.312, 0.9639], ["O", 0.0381, 0.6919, 0.8573], ["O", 0.6813, 0.8517, 0.9643], ["O", 0.3261, 0.8554, 0.8561], ["Nb", 0.6858, 0.8852, 0.9238], ["Be", 0.8073, 0.7981, 0.7336], ["Be", 0.7081, 0.5166, 0.7301], ["O", 0.01, 0.491, 0.9635], ["O", 0.984, 0.7716, 0.8004], ["Be", 0.0992, 0.9611, 0.7269], ["O", 0.3896, 0.5984, 0.7539], ["O", 0.4913, 0.5106, 0.6436], ["O", 0.8257, 0.0442, 0.9057], ["O", 0.4203, 0.095, 0.7233], ["Nb", 0.8989, 0.6425, 0.8306], ["O", 0.5625, 0.3822, 0.7421], ["O", 0.6977, 0.3516, 0.6414], ["Be", 0.2982, 0.1198, 0.9325], ["O", 0.72, 0.2177, 0.915], ["O", 0.5105, 0.8685, 0.9132], ["Nb", 0.9111, 0.4054, 0.7661], ["O", 0.6725, 0.8136, 0.6433], ["O", 0.9752, 0.8234, 0.9119], ["O", 0.8867, 0.3337, 0.6902], ["O", 0.8942, 0.2735, 0.8673], ["O", 0.1026, 0.1532, 0.8038], ["O", 0.7207, 0.5344, 0.6941], ["Nb", 0.1474, 0.4147, 0.8851], ["Be", 0.1864, 0.2804, 0.7291], ["O", 0.853, 0.671, 0.9639], ["Nb", 0.6758, 0.7895, 0.8254], ["Be", 0.9439, 0.1255, 0.8064], ["Nb", 0.4979, 0.5091, 0.7635], ["O", 0.311, 0.1783, 0.964], ["O", 0.3867, 0.881, 0.7589], ["Be", 0.1839, 0.7222, 0.8733], ["O", 0.9959, 0.5225, 0.6439], ["O", 0.3207, 0.4972, 0.909], ["Be", 0.1692, 0.0575, 0.6631], ["O", 0.2915, 0.6884, 0.8075], ["O", 0.8088, 0.6465, 0.6433], ["Nb", 0.9849, 0.6934, 0.932], ["O", 0.5988, 0.663, 0.7946], ["O", 0.529, 0.0186, 0.9633], ["O", 0.8619, 0.4649, 0.8045], ["O", 0.347, 0.7094, 0.9633], ["Nb", 0.3166, 0.4833, 0.6732], ["O", 0.5091, 0.0178, 0.645], ["O", 0.3513, 0.0185, 0.9219], ["Nb", 0.3443, 0.8537, 0.9349], ["Be", 0.1862, 0.1535, 0.8836], ["Nb", 0.8187, 0.4462, 0.6737], ["Be", 0.3402, 0.9884, 0.748], ["Nb", 0.5108, 0.0508, 0.6871], ["O", 0.0316, 0.1908, 0.7404], ["Be", 0.5256, 0.2576, 0.7209], ["O", 0.3102, 0.1435, 0.6456], ["O", 0.7874, 0.223, 0.7502], ["O", 0.168, 0.8231, 0.6426], ["Nb", 0.6774, 0.6801, 0.6716], ["O", 0.314, 0.6581, 0.6435], ["O", 0.8473, 0.5217, 0.9105], ["Be", 0.9882, 0.6702, 0.7304], ["O", 0.835, 0.1965, 0.9642], ["O", 0.1804, 0.723, 0.91], ["O", 0.8537, 0.5139, 0.7414], ["O", 0.6453, 0.6988, 0.9097], ["Be", 0.062, 0.8262, 0.7687], ["O", 0.6412, 0.0167, 0.7039], ["O", 0.6817, 0.64, 0.7432], ["O", 0.9137, 0.1014, 0.6892], ["Be", 0.9533, 0.9798, 0.681], ["O", 0.5242, 0.1931, 0.8736], ["O", 0.4993, 0.5125, 0.9641], ["Nb", 0.3857, 0.0539, 0.8484]]}, "structure_after_r2scan": {"lattice_angstrom": [[9.228, 5.328, 0.0], [-9.228, 5.328, 0.0], [0.0, 0.0, 45.129]], "sites_fractional": [["Si", 0.9981, 0.5004, 0.6068], ["Si", 0.1658, 0.8298, 0.6064], ["Si", 0.0, 0.998, 0.609], ["Si", 0.1665, 0.3337, 0.6066], ["Si", 0.3299, 0.6638, 0.6069], ["Si", 0.3285, 0.1606, 0.6096], ["Si", 0.4968, 0.4977, 0.6068], ["Si", 0.6668, 0.8291, 0.6074], ["Si", 0.5004, 0.0009, 0.608], ["Si", 0.6692, 0.3329, 0.6055], ["Si", 0.8286, 0.6611, 0.6067], ["Si", 0.8326, 0.1658, 0.6067], ["C", 0.1653, 0.6644, 0.5926], ["C", 0.3328, 0.9982, 0.5939], ["C", 0.1651, 0.1649, 0.5942], ["C", 0.3326, 0.4995, 0.5927], ["C", 0.4998, 0.8324, 0.5948], ["C", 0.4974, 0.3294, 0.5949], ["C", 0.6641, 0.6632, 0.5927], ["C", 0.8333, 0.9973, 0.5943], ["C", 0.6653, 0.1645, 0.5928], ["C", 0.8335, 0.4996, 0.5921], ["C", 0.9978, 0.8308, 0.5943], ["C", 0.9998, 0.3339, 0.5934], ["Si", 0.1663, 0.6659, 0.5512], ["Si", 0.3335, 0.0, 0.5519], ["Si", 0.1662, 0.166, 0.5521], ["Si", 0.3332, 0.5001, 0.5513], ["Si", 0.5, 0.8332, 0.552], ["Si", 0.4989, 0.3321, 0.5521], ["Si", 0.6661, 0.666, 0.5513], ["Si", 0.8337, 0.9992, 0.552], ["Si", 0.666, 0.1659, 0.5513], ["Si", 0.8337, 0.5002, 0.5509], ["Si", 0.9994, 0.833, 0.5519], ["Si", 0.0001, 0.3337, 0.5516], ["C", 0.1667, 0.5, 0.5376], ["C", 0.3333, 0.8333, 0.5376], ["C", 0.1667, 1.0, 0.5376], ["C", 0.3333, 0.3333, 0.5376], ["C", 0.5, 0.6667, 0.5376], ["C", 0.5, 0.1667, 0.5376], ["C", 0.6667, 0.5, 0.5376], ["C", 0.8333, 0.8333, 0.5376], ["C", 0.6667, 1.0, 0.5376], ["C", 0.8333, 0.3333, 0.5376], ["C", 0.0, 0.6667, 0.5376], ["C", 0.0, 0.1667, 0.5376], ["Si", 0.1667, 0.5, 0.4957], ["Si", 0.3333, 0.8333, 0.4957], ["Si", 0.1667, 1.0, 0.4957], ["Si", 0.3333, 0.3333, 0.4957], ["Si", 0.5, 0.6667, 0.4957], ["Si", 0.5, 0.1667, 0.4957], ["Si", 0.6667, 0.5, 0.4957], ["Si", 0.8333, 0.8333, 0.4957], ["Si", 0.6667, 1.0, 0.4957], ["Si", 0.8333, 0.3333, 0.4957], ["Si", 0.0, 0.6667, 0.4957], ["Si", 0.0, 0.1667, 0.4957], ["C", 0.1667, 0.6667, 0.4817], ["C", 0.3333, 0.0, 0.4817], ["C", 0.1667, 0.1667, 0.4817], ["C", 0.3333, 0.5, 0.4817], ["C", 0.5, 0.8333, 0.4817], ["C", 0.5, 0.3333, 0.4817], ["C", 0.6667, 0.6667, 0.4817], ["C", 0.8333, 0.0, 0.4817], ["C", 0.6667, 0.1667, 0.4817], ["C", 0.8333, 0.5, 0.4817], ["C", 0.0, 0.8333, 0.4817], ["C", 0.0, 0.3333, 0.4817], ["Si", 0.1667, 0.6667, 0.4398], ["Si", 0.3333, 0.0, 0.4398], ["Si", 0.1667, 0.1667, 0.4398], ["Si", 0.3333, 0.5, 0.4398], ["Si", 0.5, 0.8333, 0.4398], ["Si", 0.5, 0.3333, 0.4398], ["Si", 0.6667, 0.6667, 0.4398], ["Si", 0.8333, 0.0, 0.4398], ["Si", 0.6667, 0.1667, 0.4398], ["Si", 0.8333, 0.5, 0.4398], ["Si", 0.0, 0.8333, 0.4398], ["Si", 0.0, 0.3333, 0.4398], ["C", 1.0, 0.5, 0.426], ["C", 0.1667, 0.8333, 0.426], ["C", 0.0, 0.0, 0.426], ["C", 0.1667, 0.3333, 0.426], ["C", 0.3333, 0.6667, 0.426], ["C", 0.3333, 0.1667, 0.426], ["C", 0.5, 0.5, 0.426], ["C", 0.6667, 0.8333, 0.426], ["C", 0.5, 1.0, 0.426], ["C", 0.6667, 0.3333, 0.426], ["C", 0.8333, 0.6667, 0.426], ["C", 0.8333, 0.1667, 0.426], ["Si", 1.0, 0.5, 0.3841], ["Si", 0.1667, 0.8333, 0.3841], ["Si", 0.0, 0.0, 0.3841], ["Si", 0.1667, 0.3333, 0.3841], ["Si", 0.3333, 0.6667, 0.3841], ["Si", 0.3333, 0.1667, 0.3841], ["Si", 0.5, 0.5, 0.3841], ["Si", 0.6667, 0.8333, 0.3841], ["Si", 0.5, 1.0, 0.3841], ["Si", 0.6667, 0.3333, 0.3841], ["Si", 0.8333, 0.6667, 0.3841], ["Si", 0.8333, 0.1667, 0.3841], ["C", 0.1667, 0.6667, 0.3701], ["C", 0.3333, 0.0, 0.3701], ["C", 0.1667, 0.1667, 0.3701], ["C", 0.3333, 0.5, 0.3701], ["C", 0.5, 0.8333, 0.3701], ["C", 0.5, 0.3333, 0.3701], ["C", 0.6667, 0.6667, 0.3701], ["C", 0.8333, 0.0, 0.3701], ["C", 0.6667, 0.1667, 0.3701], ["C", 0.8333, 0.5, 0.3701], ["C", 0.0, 0.8333, 0.3701], ["C", 0.0, 0.3333, 0.3701], ["H", 0.1667, 0.6667, 0.3464], ["H", 0.3333, 0.0, 0.3464], ["H", 0.1667, 0.1667, 0.3464], ["H", 0.3333, 0.5, 0.3464], ["H", 0.5, 0.8333, 0.3464], ["H", 0.5, 0.3333, 0.3464], ["H", 0.6667, 0.6667, 0.3464], ["H", 0.8333, 0.0, 0.3464], ["H", 0.6667, 0.1667, 0.3464], ["H", 0.8333, 0.5, 0.3464], ["H", 0.0, 0.8333, 0.3464], ["H", 0.0, 0.3333, 0.3464], ["Si", 0.0013, 0.4991, 0.9995], ["Si", 0.1658, 0.8321, 0.9998], ["Si", 0.0018, 0.0039, 0.9992], ["Si", 0.162, 0.3302, 0.0004], ["Si", 0.3345, 0.6734, 0.9997], ["Si", 0.3303, 0.1686, 0.9997], ["Si", 0.4994, 0.5014, 0.0012], ["Si", 0.6698, 0.8375, 0.0011], ["Si", 0.5062, 0.0042, 0.9998], ["Si", 0.6657, 0.3318, 0.9988], ["Si", 0.837, 0.6667, 0.0001], ["Si", 0.8339, 0.1708, 0.0008], ["C", 0.1664, 0.6674, 0.0139], ["C", 0.3346, 0.001, 0.0123], ["C", 0.1669, 0.1681, 0.015], ["C", 0.3316, 0.5022, 0.0125], ["C", 0.5024, 0.8357, 0.0141], ["C", 0.4999, 0.3347, 0.0132], ["C", 0.6688, 0.6683, 0.0131], ["C", 0.8349, 0.0031, 0.0138], ["C", 0.6674, 0.1684, 0.0148], ["C", 0.8334, 0.4991, 0.0133], ["C", 0.0012, 0.8356, 0.0133], ["C", 0.0003, 0.3346, 0.0149], ["Si", 0.1663, 0.6665, 0.0557], ["Si", 0.3334, 0.0, 0.0552], ["Si", 0.1664, 0.1667, 0.056], ["Si", 0.3324, 0.5001, 0.0554], ["Si", 0.5005, 0.834, 0.0558], ["Si", 0.5, 0.3333, 0.0555], ["Si", 0.6673, 0.6669, 0.0557], ["Si", 0.8338, 0.0009, 0.0557], ["Si", 0.6668, 0.1669, 0.056], ["Si", 0.8333, 0.4993, 0.0553], ["Si", 0.0005, 0.8338, 0.0555], ["Si", 0.9998, 0.3334, 0.0561], ["C", 0.1667, 0.5, 0.0696], ["C", 0.3333, 0.8333, 0.0696], ["C", 0.1667, 1.0, 0.0696], ["C", 0.3333, 0.3333, 0.0696], ["C", 0.5, 0.6667, 0.0696], ["C", 0.5, 0.1667, 0.0696], ["C", 0.6667, 0.5, 0.0696], ["C", 0.8333, 0.8333, 0.0696], ["C", 0.6667, 1.0, 0.0696], ["C", 0.8333, 0.3333, 0.0696], ["C", 0.0, 0.6667, 0.0696], ["C", 0.0, 0.1667, 0.0696], ["Si", 0.1667, 0.5, 0.1116], ["Si", 0.3333, 0.8333, 0.1116], ["Si", 0.1667, 1.0, 0.1116], ["Si", 0.3333, 0.3333, 0.1116], ["Si", 0.5, 0.6667, 0.1116], ["Si", 0.5, 0.1667, 0.1116], ["Si", 0.6667, 0.5, 0.1116], ["Si", 0.8333, 0.8333, 0.1116], ["Si", 0.6667, 1.0, 0.1116], ["Si", 0.8333, 0.3333, 0.1116], ["Si", 0.0, 0.6667, 0.1116], ["Si", 0.0, 0.1667, 0.1116], ["C", 0.1667, 0.6667, 0.1256], ["C", 0.3333, 0.0, 0.1256], ["C", 0.1667, 0.1667, 0.1256], ["C", 0.3333, 0.5, 0.1256], ["C", 0.5, 0.8333, 0.1256], ["C", 0.5, 0.3333, 0.1256], ["C", 0.6667, 0.6667, 0.1256], ["C", 0.8333, 0.0, 0.1256], ["C", 0.6667, 0.1667, 0.1256], ["C", 0.8333, 0.5, 0.1256], ["C", 0.0, 0.8333, 0.1256], ["C", 0.0, 0.3333, 0.1256], ["Si", 0.1667, 0.6667, 0.1674], ["Si", 0.3333, 0.0, 0.1674], ["Si", 0.1667, 0.1667, 0.1674], ["Si", 0.3333, 0.5, 0.1674], ["Si", 0.5, 0.8333, 0.1674], ["Si", 0.5, 0.3333, 0.1674], ["Si", 0.6667, 0.6667, 0.1674], ["Si", 0.8333, 0.0, 0.1674], ["Si", 0.6667, 0.1667, 0.1674], ["Si", 0.8333, 0.5, 0.1674], ["Si", 0.0, 0.8333, 0.1674], ["Si", 0.0, 0.3333, 0.1674], ["C", 1.0, 0.5, 0.1812], ["C", 0.1667, 0.8333, 0.1812], ["C", 0.0, 0.0, 0.1812], ["C", 0.1667, 0.3333, 0.1812], ["C", 0.3333, 0.6667, 0.1812], ["C", 0.3333, 0.1667, 0.1812], ["C", 0.5, 0.5, 0.1812], ["C", 0.6667, 0.8333, 0.1812], ["C", 0.5, 1.0, 0.1812], ["C", 0.6667, 0.3333, 0.1812], ["C", 0.8333, 0.6667, 0.1812], ["C", 0.8333, 0.1667, 0.1812], ["Si", 1.0, 0.5, 0.2232], ["Si", 0.1667, 0.8333, 0.2232], ["Si", 0.0, 0.0, 0.2232], ["Si", 0.1667, 0.3333, 0.2232], ["Si", 0.3333, 0.6667, 0.2232], ["Si", 0.3333, 0.1667, 0.2232], ["Si", 0.5, 0.5, 0.2232], ["Si", 0.6667, 0.8333, 0.2232], ["Si", 0.5, 1.0, 0.2232], ["Si", 0.6667, 0.3333, 0.2232], ["Si", 0.8333, 0.6667, 0.2232], ["Si", 0.8333, 0.1667, 0.2232], ["C", 0.1667, 0.6667, 0.2371], ["C", 0.3333, 0.0, 0.2371], ["C", 0.1667, 0.1667, 0.2371], ["C", 0.3333, 0.5, 0.2371], ["C", 0.5, 0.8333, 0.2371], ["C", 0.5, 0.3333, 0.2371], ["C", 0.6667, 0.6667, 0.2371], ["C", 0.8333, 0.0, 0.2371], ["C", 0.6667, 0.1667, 0.2371], ["C", 0.8333, 0.5, 0.2371], ["C", 0.0, 0.8333, 0.2371], ["C", 0.0, 0.3333, 0.2371], ["H", 0.1667, 0.6667, 0.2609], ["H", 0.3333, 0.0, 0.2609], ["H", 0.1667, 0.1667, 0.2609], ["H", 0.3333, 0.5, 0.2609], ["H", 0.5, 0.8333, 0.2609], ["H", 0.5, 0.3333, 0.2609], ["H", 0.6667, 0.6667, 0.2609], ["H", 0.8333, 0.0, 0.2609], ["H", 0.6667, 0.1667, 0.2609], ["H", 0.8333, 0.5, 0.2609], ["H", 0.0, 0.8333, 0.2609], ["H", 0.0, 0.3333, 0.2609], ["Be", 0.1348, 0.1634, 0.95], ["Nb", 0.683, 0.3429, 0.8954], ["O", 0.093, 0.4569, 0.7609], ["O", 0.5043, 0.6092, 0.6924], ["Be", 0.8577, 0.1962, 0.9018], ["Nb", 0.8349, 0.0776, 0.7275], ["O", 0.8106, 0.9574, 0.8162], ["O", 0.2982, 0.2886, 0.7516], ["O", 0.5312, 0.3816, 0.9084], ["Nb", 0.276, 0.6723, 0.7673], ["O", 0.6219, 0.1112, 0.8311], ["Nb", 0.7988, 0.2607, 0.8333], ["O", 0.966, 0.799, 0.7384], ["O", 0.7601, 0.4066, 0.856], ["O", 0.5109, 0.7483, 0.8447], ["O", 0.1995, 0.9854, 0.7584], ["O", 0.1941, 0.1565, 0.9173], ["O", 0.1645, 0.8177, 0.9627], ["Nb", 0.1795, 0.6933, 0.6723], ["O", 0.9086, 0.2361, 0.8025], ["Be", 0.8951, 0.2053, 0.6711], ["O", 0.7617, 0.6766, 0.8443], ["O", 0.0115, 0.0205, 0.9638], ["O", 0.0058, 0.632, 0.6949], ["O", 0.257, 0.3256, 0.6982], ["O", 0.6078, 0.2455, 0.6921], ["O", 0.2079, 0.5714, 0.863], ["O", 0.3211, 0.8512, 0.6925], ["O", 0.0152, 0.9956, 0.6457], ["Be", 0.9996, 0.3383, 0.9522], ["O", 0.1791, 0.3496, 0.6428], ["O", 0.7864, 0.9123, 0.7468], ["O", 0.8319, 0.1714, 0.6416], ["O", 0.4291, 0.3647, 0.7977], ["O", 0.2268, 0.0479, 0.8648], ["Be", 0.3466, 0.7109, 0.8403], ["O", 0.6575, 0.3084, 0.9633], ["O", 0.1715, 0.2653, 0.8666], ["O", 0.0062, 0.325, 0.9166], ["O", 0.3575, 0.0842, 0.8099], ["Nb", 0.4868, 0.5123, 0.9239], ["O", 0.1161, 0.7035, 0.7543], ["O", 0.2124, 0.5512, 0.6929], ["Be", 0.6821, 0.1839, 0.9518], ["O", 0.1102, 0.0036, 0.6954], ["O", 0.8172, 0.8175, 0.6951], ["Nb", 0.2702, 0.1762, 0.787], ["O", 0.1333, 0.3084, 0.9641], ["O", 0.0325, 0.6729, 0.8576], ["O", 0.6766, 0.8448, 0.9641], ["O", 0.321, 0.839, 0.8561], ["Nb", 0.6824, 0.8756, 0.9237], ["Be", 0.8064, 0.7844, 0.7331], ["Be", 0.7067, 0.5034, 0.7297], ["O", 0.0086, 0.488, 0.9633], ["O", 0.9847, 0.749, 0.7997], ["Be", 0.0987, 0.9469, 0.7265], ["O", 0.3823, 0.5775, 0.7527], ["O", 0.49, 0.5055, 0.6434], ["O", 0.8234, 0.0333, 0.9055], ["O", 0.4222, 0.0804, 0.7242], ["Nb", 0.896, 0.6223, 0.8301], ["O", 0.562, 0.3677, 0.7415], ["O", 0.6967, 0.3465, 0.6413], ["Be", 0.2954, 0.1131, 0.933], ["O", 0.7177, 0.2066, 0.9147], ["O", 0.5077, 0.8605, 0.9133], ["Nb", 0.9038, 0.3859, 0.7661], ["O", 0.6718, 0.808, 0.6436], ["O", 0.9776, 0.8116, 0.9119], ["O", 0.8843, 0.3235, 0.6902], ["O", 0.9042, 0.2591, 0.8671], ["O", 0.0985, 0.1357, 0.8026], ["O", 0.7203, 0.5233, 0.694], ["Nb", 0.1397, 0.3976, 0.8843], ["Be", 0.1826, 0.264, 0.7279], ["O", 0.8531, 0.6677, 0.9639], ["Nb", 0.6688, 0.7687, 0.8247], ["Be", 0.938, 0.104, 0.8054], ["Nb", 0.4934, 0.4916, 0.7622], ["O", 0.3087, 0.1756, 0.9641], ["O", 0.3897, 0.8669, 0.7601], ["Be", 0.1801, 0.7073, 0.8737], ["O", 0.995, 0.5169, 0.6437], ["O", 0.3125, 0.4836, 0.9096], ["Be", 0.1695, 0.0525, 0.6627], ["O", 0.285, 0.6689, 0.8071], ["O", 0.8062, 0.6406, 0.643], ["Nb", 0.9842, 0.6826, 0.933], ["O", 0.5904, 0.648, 0.7934], ["O", 0.5269, 0.0139, 0.9632], ["O", 0.8539, 0.4417, 0.8052], ["O", 0.3439, 0.7051, 0.9637], ["Nb", 0.3154, 0.4755, 0.6727], ["O", 0.5074, 0.0109, 0.6447], ["O", 0.3463, 0.0104, 0.9223], ["Nb", 0.3421, 0.8465, 0.9354], ["Be", 0.1843, 0.1422, 0.8839], ["Nb", 0.8196, 0.4383, 0.6732], ["Be", 0.3408, 0.9714, 0.7482], ["Nb", 0.5093, 0.039, 0.6865], ["O", 0.0277, 0.1791, 0.7395], ["Be", 0.5241, 0.2417, 0.7207], ["O", 0.3101, 0.1402, 0.6455], ["O", 0.783, 0.2066, 0.7492], ["O", 0.1672, 0.8171, 0.6426], ["Nb", 0.6757, 0.6722, 0.6709], ["O", 0.3125, 0.6526, 0.6435], ["O", 0.8413, 0.5097, 0.9112], ["Be", 0.988, 0.6561, 0.7298], ["O", 0.8338, 0.1931, 0.9643], ["O", 0.1807, 0.7126, 0.9103], ["O", 0.8529, 0.5018, 0.7422], ["O", 0.638, 0.6885, 0.9094], ["Be", 0.0622, 0.8094, 0.7681], ["O", 0.6406, 0.0026, 0.7028], ["O", 0.6801, 0.626, 0.7432], ["O", 0.9128, 0.0908, 0.6884], ["Be", 0.9531, 0.9692, 0.6803], ["O", 0.5154, 0.1807, 0.8744], ["O", 0.4986, 0.5091, 0.964], ["Nb", 0.379, 0.039, 0.8498]]}, "definitions": "The barrier for holes is the channel's valence edge less the insulator's, and that for electrons is the insulator's conduction edge less the channel's. By our own rule, the glass's valence edge passes over one filled level for every 20 anions, which in oxides usually puts it 0.2 to 0.7 eV under the highest, and with nitrogen can put it further. Its conduction edge passes over up to as many empty levels that are spread over fewer than ten atoms.", "run_times": ["r²SCAN and HSE06 on the channel's crystal (8 atoms): 8 s on 16 vCPUs (Intel Xeon).", "melt, quench and vibrations of the glass with PET-MAD, 6 runs (110 atoms): 2,568 to 3,094 s each on 4 vCPUs (AMD EPYC).", "r²SCAN relaxation of the glass in the DFT code, 6 runs (110 atoms): 156 to 408 s each on 16 vCPUs (AMD EPYC, Intel Xeon).", "levels of the glass in the DFT code, once with HSE06 and twice with dielectric-dependent PBE0, 6 runs (110 atoms): 236 to 438 s each on 16 vCPUs (AMD EPYC, Intel Xeon).", "melt and quench of the insulator on the channel with PET-MAD, 10 runs (290 atoms): 595 to 2,209 s each on 16 vCPUs (AMD EPYC, Intel Xeon).", "r²SCAN relaxation of the stack in the DFT code, 10 runs (386 atoms): 203 to 293 s each on 16 vCPUs (Intel Xeon)."]}